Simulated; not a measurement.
{"formula": "Pd3Tl2S2", "space_group": "R-3m", "property": "surface energy and work function", "of": {"face": "(0 1 -1 2)", "termination": "half a plane of PdTl2, with S at 1.82 Å beneath it as cut"}, "method": {"name": "r²SCAN on a slab", "program": "dft"}, "notes": ["The cut leaves half of one plane on each side, and a face that ends in a whole plane can have very different values.", "The cut breaks 14.6 Pd–Tl (2.91 to 2.94 Å), 5.8 Pd–Pd (2.94 Å), 2.9 Pd–S (2.34 Å) and 2.9 Tl–S (3.11 Å) bonds per nm², for the two new faces together.", "The slab is bare and stoichiometric. A learned potential (PET-OMat) chose its cut and starting positions, from which r²SCAN relaxed it, with its middle held.", "The values leave out spin–orbit coupling."], "caution": "Some of these results are doubtful; see the notes after them.", "values": {"surface_energy_J_per_m2": null, "work_function_eV": null}, "structure": {"cell": {"a": 5.887, "c": 14.14}, "sites": [["Pd", "9d", 0.5, 0, 0.5], ["Tl", "3a", 0, 0, 0], ["Tl", "3b", 0, 0, 0.5], ["S", "6c", 0, 0, 0.2802]], "relaxed_in": "r²SCAN", "starting_structure": "a calculated one from the Materials Project", "slab": {"atoms": 56, "thickness_A": 16.5, "surface_cell": {"a": 5.81, "b": 11.77, "gamma": 90.0}}}, "ground_state": {"method": "r²SCAN", "program": "dft", "energy_above_hull_meV_per_atom": 0, "magnetic_order": "none"}, "notes_on_the_results": {"notes": ["More than 3.5 Å below the face, neighbouring atoms move 0.5 Å against each other as the slab relaxes, so it may no longer be a piece of this crystal. So its figures are unreliable, and none is given as a value."], "on_the_method": {"known_error": "None applies, since it gives no value."}}, "run_times": {"this_property": ["The learned potential PET-OMat, first guess at the structure, which DFT may not use (7 atoms): 8 s on 4 vCPUs (Intel Xeon).", "The learned potential PET-OMat, screening and relaxations of candidate slabs, 3 runs (at most 112 atoms): from 56 s (1 face) to 5.8 min (12 faces) on 16 vCPUs, summing to 8.0 min.", "r²SCAN relaxation in a fixed cell (21 atoms, 49 k-points, cell with vacuum, 4 steps): 38 s on 4 vCPUs (Intel Xeon 6975P-C).", "r²SCAN relaxation in a fixed cell, 6 runs (cell with vacuum): from 44 s (21 atoms, 49 k-points, 5 steps) to 5.3 min (56 atoms, 28 k-points, 6 steps) on 16 vCPUs, summing to 14 min.", "r²SCAN single point, 4 runs: from 28 s (7 atoms, 1,400 k-points) to 2.1 min (7 atoms, 1,600 k-points) on 4 vCPUs, summing to 4.8 min.", "r²SCAN single point, 2 runs: 4 s (42 atoms, 60 k-points, cell with vacuum) and 4 s (14 atoms, 840 k-points) on one H100 GPU.", "r²SCAN single point, 8 runs: from 51 s (14 atoms, 840 k-points) to 2.7 min (56 atoms, 50 k-points, cell with vacuum) on 16 vCPUs (Intel Xeon), summing to 13 min.", "Together these used 9.9 vCPU-hours and 8 s of an H100.", "These runs were for 7 cuts of its faces together."]}}